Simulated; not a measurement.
{"formula": "CuSiO3", "space_group": "Pmma", "property": "electric field gradients and quadrupole couplings", "method": {"name": "r²SCAN+rVV10", "program": "dft", "known_error": "In our tests on 74 crystals, none a known magnet or with a U, 83 quadrupole couplings lay typically 10% from the measured ones, but small ones can be far off, and in four salts with nearly degenerate d orbitals Fe's Mössbauer splittings were mostly 1.6 to 3 times too large."}, "notes": ["The gradients are for atoms at rest. Vzz is the tensor's principal value of largest size. A coupling is the size of eQVzz/h, for the isotope's tabulated quadrupole moment Q (Stone, IAEA, INDC(NDS)-0833, 2021). A site's number counts its element's sites in the structure's order.", "The remaining notes are on the crystal's structure and ground state.", "A non-collinear magnetic order, of which none was calculated, may be lower.", "Without a U, the gap in r²SCAN+rVV10 of a compound with moments on an open d shell can be several times too narrow.", "r²SCAN+rVV10 can choose the wrong magnetic order, or give one to a crystal that really has none."], "values": {"sites": {"Cu": {"Vzz_1e21_V_per_m2": -9.97, "asymmetry": 0.01, "Vzz_axis": "at 88° to its shortest bond (to O)", "isotope": "63Cu", "quadrupole_coupling_size_MHz": 53.0, "highest_NQR_line_MHz": 26.5}, "Si": {"Vzz_1e21_V_per_m2": -2.11, "asymmetry": 0.73}, "O1": {"Vzz_1e21_V_per_m2": 8.58, "asymmetry": 0.73, "isotope": "17O", "quadrupole_coupling_size_MHz": 5.31, "highest_NQR_line_MHz": 1.47}, "O2": {"Vzz_1e21_V_per_m2": -7.26, "asymmetry": 0.5, "isotope": "17O", "quadrupole_coupling_size_MHz": 4.49, "highest_NQR_line_MHz": 1.29}}}, "structure": {"cell": {"a": 8.579, "b": 2.833, "c": 4.612}, "sites": [["Cu", "2a", 0, 0, 0], ["Si", "2f", 0.25, 0.5, 0.4125], ["O", "2e", 0.25, 0, 0.6014], ["O", "4j", 0.0938, 0.5, 0.2165]], "relaxed_in": "r²SCAN+rVV10", "starting_structure": "a calculated one from the Materials Project"}, "ground_state": {"method": "r²SCAN+rVV10", "program": "dft", "energy_above_hull_meV_per_atom": 56, "magnetic_order": "antiferromagnetic"}, "notes_on_the_results": {"notes": ["By Löwdin's projections, Cu's d orbitals hold 9.26 electrons, and dxy + dx²−y² − (dxz + dyz)/2 − dz² is −0.63, with z along the axis of Vzz. These counts move charge from anions to cations, so they compare only between sites with like neighbours, and to about 0.03 electron. A positive imbalance makes Vzz more positive, but uneven p orbitals, which aren't counted, often outweigh it.", "The gradients are those of the magnetic state, whose order, uneven filling of the orbitals or slight distortion can give a site a gradient or an asymmetry that the structure's symmetry forbids. Where it makes a site's atoms differ, the largest is given. Vzz runs from −2.11 to −2.04 at Si. An NQR line leaves out the hyperfine field of that order, which would split it.", "The remaining notes are on the crystal's structure and ground state.", "An estimate puts this formula's other structure higher. It rests on a stored DFT result in the DFT code's r²SCAN, shifted by a fit to the scale of the DFT code's r²SCAN+rVV10. Only the shift depends on a structure that a learned potential relaxed."]}, "run_times": {"this_property": ["r²SCAN+rVV10 single point with electric field gradients (40 atoms, 96 k-points, spin-polarised): 19 s on 16 vCPUs (AMD EPYC).", "r²SCAN+rVV10 single point (40 atoms, 96 k-points, spin-polarised): 44 s on 16 vCPUs (AMD EPYC).", "Together these used 17 vCPU-minutes."]}}